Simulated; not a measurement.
{"formula": "Ti4WZn3", "space_group": "P4/mmm", "property": "plasma frequency and Fermi velocity", "method": {"name": "r²SCAN", "program": "The DFT code and BoltzTraP2 26.3.1", "known_error": "In our tests on 28 metals, its plasma frequencies missed the measured ones by 13% in the median and were mostly too high, most of all in the magnets Fe and FeSn, at 1.7 and 2.6 times the measured."}, "notes": ["BoltzTraP2 interpolated the bands from 384 irreducible k-points. The sums over the Fermi surface are at 300 K, without spin–orbit coupling, averaged over magnetic domains. The plasma frequency is Drude's, unscreened. All electrons are taken to have one mean free path λ, which isn't calculated. Correlations that make electrons heavier are left out.", "These are the figures of the magnetic order that is given, and can change much with that order."], "caution": "The crystal's structure or ground state is in some doubt; see the notes after the results.", "values": {"plasma_frequency_eV": 2.91, "rms_fermi_velocity_1e5_m_per_s": 3.0, "resistivity_times_mean_free_path_1e-16_ohm_m2": 18.6, "lowest_plasma_frequency_eV": 2.1, "highest_plasma_frequency_eV": 3.24, "resistivity_times_mean_free_path_along_best_axis_1e-16_ohm_m2": 15.3, "resistivity_times_mean_free_path_along_worst_axis_1e-16_ohm_m2": 32.7}, "structure": {"cell": {"a": 3.19, "c": 12.284}, "sites": [["Ti", "2g", 0, 0, 0.1211], ["Ti", "2g", 0, 0, 0.3763], ["W", "1c", 0.5, 0.5, 0], ["Zn", "1d", 0.5, 0.5, 0.5], ["Zn", "2h", 0.5, 0.5, 0.2485]], "relaxed_in": "r²SCAN", "starting_structure": "a calculated one from the Alexandria database"}, "ground_state": {"method": "r²SCAN", "program": "dft", "energy_above_hull_meV_per_atom": 22, "magnetic_order": "antiferromagnetic"}, "notes_on_the_results": {"notes": ["The plasma frequency is 3.24 eV in the ab plane and 2.10 along c, with a root mean square of 2.91. On their own k-mesh, these sums have 0.56 states per eV and atom at the Fermi level.", "The resistivity times λ is 15.3 × 10⁻¹⁶ Ω m² in the ab plane and 32.7 along c, with a harmonic mean of 18.6.", "The remaining notes are on the crystal's structure and ground state.", "Only some starts reach its moments, and DFT often gives such a metal moments that the real one lacks, so this one's may not be real.", "In its magnetic order, a distortion strains the crystal by up to 0.8%, which is averaged out in the structure that is given."]}, "run_times": {"this_property": ["r²SCAN single point with band energies, 5 runs (16 atoms, 392 k-points, spin-polarised): from 29 s (bands at 67 k-points) to 1.7 min (bands at 320 k-points) on 16 vCPUs (AMD EPYC), summing to 5.4 min.", "BoltzTraP2, band interpolation and Boltzmann transport, 3 runs (16 atoms): from 6 s (24 bands, 67 irreducible k-points) to 7 s (22 bands, 384 irreducible k-points) on 4 vCPUs (Intel Xeon), summing to 19 s.", "Together these used 88 vCPU-minutes."]}}